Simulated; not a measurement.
{"formula": "Sc4In3", "space_group": "R-3", "property": "magnetic moments under pressure", "method": {"name": "r²SCAN, from cells of slightly less and more volume with the shape and atoms relaxed, at 0 K", "program": "dft", "known_error": "In our tests of r²SCAN on three strongly magnetic metals, the net moment's fall with pressure was within 12% of the measured one in two of them, but three times too small in YFe₂, and in 29 crystals whose d ln m/d ln V was 1 or more, another meta-GGA found no magnetic order in half, and typically differed by a factor of two in the rest."}, "notes": ["The remaining notes are on the crystal's structure and ground state.", "r²SCAN can give a metal moments that are too large, or that the real one lacks, and can choose the wrong order."], "values": {"log_moment_slope_with_log_volume": 0.37, "hydrostatic_bulk_modulus_GPa": 70.6}, "structure": {"cell": {"a": 13.334, "c": 6.195}, "sites": [["Sc", "3a", 0, 0, 0], ["Sc", "3b", 0, 0, 0.5], ["Sc", "18f", 0.0516, 0.2479, 0.1796], ["In", "18f", 0.0485, 0.2275, 0.6951]], "relaxed_in": "r²SCAN", "starting_structure": "a guess, made by putting other elements into a known structure and scaling its cell"}, "ground_state": {"method": "r²SCAN", "program": "dft", "energy_above_hull_meV_per_atom": 34, "magnetic_order": "antiferromagnetic"}, "notes_on_the_results": {"notes": ["With 2% less and more volume (steps of 0.02 in ln V), and the shape and atoms relaxed, in the same magnetic order, the pressure changes by +1.47 and −1.35 GPa, which is a bulk modulus of 70.6 GPa. Each 1% of volume changes a by 0.31% and c by 0.37%.", "The integral of the spin density's size, which is 0.23 μB per atom, changes by −0.66% when squeezed and by +0.82% when stretched, so d ln m/d ln V is 0.37."]}, "run_times": {"this_property": ["r²SCAN relaxation in a fixed cell, 5 runs (28 atoms, 160 k-points, spin-polarised): from 62 s (2 steps) to 2.2 min (3 steps) on 16 vCPUs (AMD EPYC), summing to 8.4 min."]}}